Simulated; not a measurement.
{"formula": "LaGaSn", "space_group": "P3m1", "property": "electric field gradients and quadrupole couplings", "method": {"name": "r²SCAN", "program": "dft", "known_error": "In our tests on 74 crystals, 83 quadrupole couplings of various elements lay typically 10% from the measured ones, and within 25% four times in five, though small ones can be far off."}, "notes": ["The gradients are for atoms at rest. Vzz is the tensor's principal value of largest size. A coupling is the size of eQVzz/h, for the isotope's tabulated quadrupole moment Q (Stone, IAEA, INDC(NDS)-0833, 2021).", "Spin–orbit coupling is left out, which can move the gradients at and beside Sn. In our tests it moved some heavy elements' by next to nothing, and Bi's in Bi₂Se₃ by over half."], "caution": "Some of these results are doubtful; see the notes after them.", "values": {"sites": {"La": {"Vzz_1e21_V_per_m2": 4.97, "asymmetry": 0.0, "isotope": "139La", "quadrupole_coupling_size_MHz": 24.8, "highest_NQR_line_MHz": 5.31}, "Ga": {"Vzz_1e21_V_per_m2": -0.06, "asymmetry": 0.0, "Vzz_axis": "along c", "isotope": "69Ga", "quadrupole_coupling_size_MHz": 0.245, "highest_NQR_line_MHz": 0.122}, "Sn": {"Vzz_1e21_V_per_m2": -6.38, "asymmetry": 0.0}}}, "structure": {"cell": {"a": 4.462, "c": 4.718}, "sites": [["La", "1a", 0, 0, 0], ["Ga", "1b", "1/3", "2/3", 0.362], ["Sn", "1c", "2/3", "1/3", 0.551]], "relaxed_in": "r²SCAN", "starting_structure": "a calculated one from the Alexandria database"}, "ground_state": {"method": "r²SCAN", "program": "dft", "energy_above_hull_meV_per_atom": 0, "magnetic_order": "none"}, "notes_on_the_results": {"notes": ["By Löwdin's projections, Ga's p orbital along the axis of Vzz holds 0.78 electrons, and the two across it 0.73 each on average. These counts move charge from anions to cations, so they compare only between sites with like neighbours, and to about 0.03 electron. In our tests an imbalance of under 0.2 electron followed the gradient poorly.", "At La and Sn, a coarser mesh of k-points may change the gradient by up to a quarter, or by 0.04 × 10²¹ V/m² where it is small."]}, "run_times": {"this_property": ["r²SCAN single point with electric field gradients (3 atoms, 14,112 k-points): 32 s on 16 vCPUs (AMD EPYC).", "r²SCAN single point with electric field gradients (3 atoms, 4,860 k-points): 38 s on 4 vCPUs (AMD EPYC).", "r²SCAN single point (3 atoms, 3,150 k-points): 32 s on 4 vCPUs (AMD EPYC).", "Together these used 13 vCPU-minutes."]}}